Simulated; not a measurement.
{"formula": "CaYAl6", "space_group": "Pmm2", "property": "electric field gradients and quadrupole couplings", "method": {"name": "r²SCAN", "program": "dft", "known_error": "In our tests on 74 crystals, 83 quadrupole couplings of various elements lay typically 10% from the measured ones, and within 25% four times in five, though small ones can be far off."}, "notes": ["The gradients are for atoms at rest. Vzz is the tensor's principal value of largest size. A coupling is the size of eQVzz/h, for the isotope's tabulated quadrupole moment Q (Stone, IAEA, INDC(NDS)-0833, 2021). A site's number counts its element's sites in the structure's order."], "caution": "Some of these results are doubtful; see the notes after them.", "structure": {"cell": {"a": 4.51, "b": 5.966, "c": 6.022}, "sites": [["Ca", "1a", 0, 0, 0], ["Y", "1d", 0.5, 0.5, 0.2222], ["Al", "1b", 0, 0.5, 0.8558], ["Al", "1c", 0.5, 0, 0.3763], ["Al", "2g", 0, 0.245, 0.4756], ["Al", "2h", 0.5, 0.2643, 0.7433]], "relaxed_in": "r²SCAN", "starting_structure": "a calculated one from the Alexandria database"}, "values": {"sites": {"Ca": {"Vzz_1e21_V_per_m2": -0.58, "asymmetry": 0.2, "isotope": "43Ca", "quadrupole_coupling_size_MHz": 0.571, "highest_NQR_line_MHz": 0.122}, "Y": {"Vzz_1e21_V_per_m2": 1.29, "asymmetry": 0.28}, "Al1": {"Vzz_1e21_V_per_m2": 0.52, "asymmetry": 0.55, "Vzz_axis": "along c", "isotope": "27Al", "quadrupole_coupling_size_MHz": 1.83, "highest_NQR_line_MHz": 0.52}, "Al2": {"Vzz_1e21_V_per_m2": -1.09, "asymmetry": 0.57, "Vzz_axis": "along b", "isotope": "27Al", "quadrupole_coupling_size_MHz": 3.87, "highest_NQR_line_MHz": 1.1}, "Al3": {"Vzz_1e21_V_per_m2": 1.01, "asymmetry": 0.65, "Vzz_axis": "along b (towards a neighbouring Al)", "isotope": "27Al", "quadrupole_coupling_size_MHz": 3.59, "highest_NQR_line_MHz": 1.01}, "Al4": {"Vzz_1e21_V_per_m2": -1.16, "asymmetry": 0.53, "Vzz_axis": "at 23° to its shortest bond (to Al)", "isotope": "27Al", "quadrupole_coupling_size_MHz": 4.11, "highest_NQR_line_MHz": 1.17}}}, "ground_state": {"method": "r²SCAN", "program": "dft", "energy_above_hull_meV_per_atom": 62, "magnetic_order": "none"}, "notes_on_the_results": {"notes": ["By Löwdin's projections, Al2's p orbital along the axis of Vzz holds 0.78 electrons, and the two across it 0.73 each on average; Al3's p orbital along the axis of Vzz holds 0.69 electrons, and the two across it 0.75 each on average; Al4's p orbital along the axis of Vzz holds 0.78 electrons, and the two across it 0.70 each on average. These counts move charge from anions to cations, so they compare only between sites with like neighbours, and to about 0.03 electron. In our tests an imbalance of under 0.2 electron followed the gradient poorly.", "At Ca and Y, a coarser mesh of k-points may change the gradient by up to a quarter, or by 0.04 × 10²¹ V/m² where it is small."]}, "run_times": {"this_property": ["r²SCAN single point with electric field gradients, 2 runs (8 atoms): 9 s (2,400 k-points) and 9 s (1,134 k-points) on 16 vCPUs (AMD EPYC).", "r²SCAN single point (8 atoms, 560 k-points): 15 s on 4 vCPUs (AMD EPYC).", "Together these used 5.8 vCPU-minutes."]}}